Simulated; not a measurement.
{"formula": "RhRuS4", "space_group": "P2_1/c", "property": "Bader charges", "method": {"name": "r²SCAN, with Bader's analysis of the density", "program": "our DFT code", "known_error": "In our tests on over 100 crystals, our DFT code's and VASP's mean charges of an element differed by 0.01 e in the median, and by about 0.3 e at most, in perchlorates, where our DFT code's match a calculation with all the electrons."}, "notes": ["Sites are numbered by element in the order of the structure's list, and are given only where an element's atoms differ by 0.05 e or more.", "A Bader charge is not an oxidation state: in a salt it's usually smaller, and in an alloy it also counts how the atoms share the space.", "Our own script averages the atoms' charges, and gives any maximum of the density on a bond between two like atoms of a non-metal or metalloid to those atoms.", "Electrons between the atoms, as in an electride, count as an atom's unless the density has a maximum there."], "caution": "The crystal's structure or ground state is in some doubt; see the notes after the results.", "values": {"mean_charges_e": {"Rh": 0.51, "Ru": 0.68, "S": -0.3}, "charges_of_unlike_sites_e": {"S1": -0.27, "S2": -0.32}, "mean_basin_volumes_Å3": {"Rh": 14.2, "Ru": 13.7, "S": 15.9}}, "structure": {"cell": {"a": 5.652, "b": 5.678, "c": 5.703, "beta": 89.45}, "sites": [["Rh", "2a", 0, 0, 0], ["Ru", "2d", 0.5, 0, 0.5], ["S", "4e", 0.1148, 0.109, 0.393], ["S", "4e", 0.3913, 0.6159, 0.3844]], "relaxed_in": "r²SCAN", "starting_structure": "a calculated one from the Materials Project"}, "ground_state": {"method": "r²SCAN", "program": "our DFT code", "energy_above_hull_meV_per_atom": 53, "magnetic_order": "antiferromagnetic"}, "notes_on_the_results": {"notes": ["The remaining notes are on the crystal's structure and ground state.", "DFT often gives a metal weak moments that the real one lacks, so this one's may not be real.", "The ground state leaves out spin–orbit coupling, which is strong on Rh, and can change or remove the moments, and with them the order and any gap."]}, "run_times": {"this_property": ["Our DFT code, r²SCAN single point with Bader charges (24 atoms, 252 k-points, spin-polarised): 56 s on 16 vCPUs (AMD EPYC)."]}}